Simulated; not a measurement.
{"formula": "Ca2Ru2Zn15", "space_group": "R-3m", "property": "relaxed structure and formation energy", "method": {"name": "r²SCAN", "program": "dft", "known_error": "On alloys and other crystals with few anions or none in our tests, it missed measured formation enthalpies by 0.05 eV per atom and volumes by 1.5% on average. Its competing phases and elements may have used any of our builds. Put on one zero, their energies agreed within 0.13 meV per atom in nine of ten, but about one magnetic run in fifty ended in another state."}, "notes": ["A learned potential took the relaxation's first steps, and DFT finished it. No distortion of lower symmetry was looked for, except any that an order of spins or orbitals brings, so the crystal may be unstable against one.", "The hull is built from a list of measured and predicted phases of these elements, in the same method. Most of those were relaxed by a learned potential and then loosely by DFT, which in a few left the potential's cell as it was.", "In our tests the cohesive energies of 22 transition metals missed by 0.4 eV per atom on average, and a compound carries its elements' errors in proportion.", "The states at the Fermi level are averaged over about 0.1 eV.", "A label such as Zn1 counts that element's sites, in the structure's order.", "The formation energy is relative to fcc Ca, hcp Ru and hcp Zn.", "Our list of phases has no other structure of this formula, so none was compared.", "The calculation leaves out spin–orbit coupling, which is strong on Ru, and can change or remove the moments, and with them the order and any gap.", "r²SCAN can give a metal moments that are too large, or that the real one lacks, and can choose the wrong order."], "caution": "Some of these results are doubtful; see the notes after them.", "values": {"formation_energy_eV_per_atom": -0.183, "energy_above_hull_meV_per_atom": 46, "cohesive_energy_eV_per_atom": 2.23, "band_gap_eV": 0.0, "states_at_fermi_level_per_eV_per_atom": 0.37, "unenhanced_sommerfeld_coefficient_mJ_per_K2_per_mol_of_atoms": 0.87, "density_g_per_cm3": 7.08, "volume_Å3_per_atom": 15.59, "magnetic_order": "antiferromagnetic", "kind_of_order_is_decided_in_this_method": false, "net_moment_μB_per_formula_unit": 0.0, "dimensions_of_bonding": 3, "is_polar": false, "nearest_neighbours_Å": {"Ru–Ru": 2.47, "Zn–Zn": 2.52, "Ca–Ru": 3.12}, "neighbours": {"Ca": "1 Ru at 3.12 Å and 18 Zn at 3.21 to 3.43 Å", "Ru": "1 Ru at 2.47 Å, 12 Zn (3 at 2.74, 3 at 2.77 and 6 at 2.86 Å) and 1 Ca at 3.12 Å", "Zn1": "8 Zn (4 at 2.52 and 4 at 2.57 Å), 2 Ru at 2.74 Å and 2 Ca at 3.41 Å [icosahedron]", "Zn2": "8 Zn at 2.52 to 2.72 Å, 2 Ru at 2.86 Å and 2 Ca at 3.21 Å [distorted icosahedron]", "Zn3": "8 Zn at 2.57 to 2.72 Å, 1 Ru at 2.77 Å and 3 Ca (1 at 3.21, 1 at 3.27 and 1 at 3.43 Å)"}, "lowest_mixture_of_other_formulas": [{"formula": "CaZn5", "space_group": "P6/mmm", "share_of_atoms": 0.526, "formation_energy_eV_per_atom": -0.263, "structure_is_from": "the Materials Project"}, {"formula": "RuZn3", "space_group": "I4/mmm", "share_of_atoms": 0.421, "formation_energy_eV_per_atom": -0.175, "structure_is_from": "the Materials Project"}, {"formula": "CaZn2", "space_group": "Imma", "share_of_atoms": 0.053, "formation_energy_eV_per_atom": -0.318, "structure_is_from": "the Materials Project"}], "energy_above_that_mixture_meV_per_atom": 46}, "structure": {"cell": {"a": 8.954, "c": 12.797}, "sites": [["Ca", "6c", 0, 0, 0.3404], ["Ru", "6c", 0, 0, 0.0964], ["Zn", "9d", 0.5, 0, 0.5], ["Zn", "18f", 0.2878, 0, 0], ["Zn", "18h", 0.1644, 0.8356, 0.1807]], "relaxed_in": "r²SCAN", "before_relaxation": {"source": "a calculated one from the Alexandria database", "space_group": "R-3m", "cell": {"a": 9.047, "c": 13.033}, "sites": [["Ca", "6c", 0, 0, 0.339], ["Ru", "6c", 0, 0, 0.0983], ["Zn", "9d", 0.5, 0, 0.5], ["Zn", "18f", 0.2866, 0, 0], ["Zn", "18h", 0.1642, 0.8358, 0.1829]]}}, "notes_on_the_results": {"notes": ["The magnetic order is undecided, since the lowest states are too close to rank with confidence."]}, "run_times": {"relaxation_and_ground_state": ["The learned potential PET-MAD, first guess at the structure, which DFT may not use (19 atoms): 16 s on 4 vCPUs (AMD EPYC).", "r²SCAN single point, 2 runs (19 atoms): 11 s (112 k-points, light settings) and 42 s (32 k-points, spin-polarised) on 4 vCPUs.", "r²SCAN single point, 11 runs (spin-polarised): from 8 s (19 atoms, 112 k-points, light settings) to 75 s (38 atoms, 200 k-points) on 16 vCPUs, summing to 5.2 min.", "r²SCAN relaxation (19 atoms, 175 k-points, spin-polarised, 6 steps): 32 s on 16 vCPUs (AMD EPYC).", "r²SCAN single point (19 atoms, 112 k-points, spin-polarised, light settings): 47 s on 16 vCPUs (AMD EPYC).", "r²SCAN single point with band energies (38 atoms, 200 k-points, bands at 133 k-points, spin-polarised): 2.8 min on 16 vCPUs (AMD EPYC).", "Together these used 2.6 vCPU-hours."]}}